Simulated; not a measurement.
{"formula": "Ba3ZrSn2O9", "space_group": "P-3m1", "property": "refractive index and optical absorption", "method": {"name": "r²SCAN by independent particles, moved to HSE06's gap, without excitons, local fields, phonons or spin–orbit coupling", "program": "dft", "known_error": "In our tests on 54 crystals with direct gaps over 1.2 eV, it missed the refractive index measured below the gap by 3% on average, while Abbe numbers were about a quarter too high, and absorption near the edge was often only half the measured."}, "notes": ["The remaining notes are on the crystal's structure and ground state.", "The gap in r²SCAN is typically 20 to 30% too narrow, by our tests."], "values": {"refractive_index_at_long_wavelengths": 1.99, "electronic_permittivity": 3.97, "refractive_index_at_589_nm": 2.03, "birefringence_at_long_wavelengths": 0.001, "birefringence_at_589_nm": 0.002, "abbe_number": 40, "onset_of_direct_absorption_at_1_per_μm_eV": 4.91, "onset_above_band_gap_eV": 0.43, "onset_of_direct_absorption_at_10_per_μm_eV": 5.62, "direct_absorption_at_589_nm_per_μm": 0, "efficiency_of_an_ideal_solar_cell_0.5_μm_thick_by_direct_absorption_percent": 0.0}, "structure": {"cell": {"a": 5.875, "c": 7.197}, "sites": [["Ba", "1a", 0, 0, 0], ["Ba", "2d", "1/3", "2/3", 0.3302], ["Zr", "1b", 0, 0, 0.5], ["Sn", "2d", "1/3", "2/3", 0.8339], ["O", "3e", 0.5, 0, 0], ["O", "6i", 0.1677, 0.8323, 0.6683]], "relaxed_in": "r²SCAN", "starting_structure": "a calculated one from the Alexandria database"}, "ground_state": {"method": "r²SCAN", "program": "dft", "energy_above_hull_meV_per_atom": 0, "magnetic_order": "none"}, "notes_on_the_results": {"notes": ["Every transition is moved up by 0.99 eV, which makes the least direct gap 4.75 eV, as in HSE06. The band gap in HSE06 is 4.48 eV, and without phonons nothing is absorbed between the two.", "The transition across r²SCAN's least direct gap, at Γ, is forbidden or nearly so: its Kane energy 2|p|²/m is under 0.01 eV. The first transition at that point whose mean Kane energy is 1 eV or more lies 0.08 eV higher.", "Some polarisation reaches 1 per μm at 4.88 eV, and at 4.97 eV all of them do, a spread of 0.09 eV. By axis, it is first reached at 4.88 eV across c and 4.97 eV along c.", "Up to 12 eV, the mean ε₂, smoothed, has peaks of 5.2 at 7.4 eV, 5.0 at 9.3 eV and 4.8 at 10.4 eV.", "The onsets share the error of HSE06's gap. In our tests on crystals other than halides to which it gave 4 to 6 eV, HSE06 missed 14 measured band gaps by 0.4 eV on average, nearly always too narrow, and 28 edges of absorption by as much, either way."]}, "run_times": {"this_property": ["HSE06 single point with band energies (15 atoms, 36 k-points, bands at 2 k-points): 15 s on 16 vCPUs (AMD EPYC).", "r²SCAN single point with independent-particle optics, 2 runs (15 atoms, 100 k-points): 14 s (1 k-point for the optics, 47 empty bands) and 13 min (67 empty bands) on 4 vCPUs (AMD EPYC).", "Together these used 56 vCPU-minutes."]}}